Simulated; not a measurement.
{"formula": "Mg3BiN", "space_group": "Pm-3m", "property": "refractive index and optical absorption", "method": {"name": "r²SCAN with spin–orbit coupling, by independent particles, with the shift that would give HSE06's gap without the coupling, and without excitons, local fields or phonons", "program": "dft", "known_error": "In our tests it missed 15 measured gaps of compounds of Tl, Pb or Bi by 0.4 eV on average, mostly too low, and eight refractive indices were 4% too high."}, "notes": ["Each transition is smeared by 0.1 eV, which limits how well an onset is placed.", "The remaining notes are on the crystal's structure and ground state.", "Without spin–orbit coupling, the gap in r²SCAN of a compound of Pb, Bi or Po can be far wider than the real one, as it is in PbTe and Bi₂Te₃.", "With spin–orbit coupling a gap in r²SCAN is usually too narrow, so it needn't be nearer the real one than the gap without."], "caution": "Some of these results are doubtful; see the notes after them.", "values": {"refractive_index_at_long_wavelengths": 3.47, "electronic_permittivity": 12.0, "refractive_index_at_589_nm": 3.94, "abbe_number": null, "onset_of_direct_absorption_at_1_per_μm_eV": 1.09, "onset_above_band_gap_eV": 0.24, "onset_of_direct_absorption_at_10_per_μm_eV": 1.87, "direct_absorption_at_589_nm_per_μm": 13, "efficiency_of_an_ideal_solar_cell_0.5_μm_thick_by_direct_absorption_percent": 22.6}, "structure": {"cell": {"a": 4.396}, "sites": [["Mg", "3c", 0, 0.5, 0.5], ["Bi", "1a", 0, 0, 0], ["N", "1b", 0.5, 0.5, 0.5]], "relaxed_in": "r²SCAN", "starting_structure": "a calculated one from the Open Quantum Materials Database"}, "ground_state": {"method": "r²SCAN", "program": "dft", "energy_above_hull_meV_per_atom": 0, "magnetic_order": "none"}, "notes_on_the_results": {"notes": ["Every transition is moved up by 0.10 eV, which without the coupling would make the least direct gap 1.47 eV, as in HSE06. The coupling narrows r²SCAN's least direct gap by 0.41 eV, to 0.97 eV, which the shift makes 1.06 eV. It narrows r²SCAN's band gap by 0.41 eV, and the same change turns the 1.26 eV in HSE06 into 0.85 eV.", "Up to 8 eV, the mean ε₂, smoothed, has a peak of 18 at 3.6 eV.", "Light of 589 nm lies above the direct gap, so the index there is the real part of a complex one, which we haven't tested and which can change fast with the wavelength. The index rises by 0.3251 from 656 to 486 nm, for an Abbe number of 9.0, which doesn't count, since the crystal absorbs at or near those wavelengths.", "Sunlight (AM1.5G) offers 52.3 mA/cm² above the band gap of 0.85 eV, of which a film 500 nm thick on a mirror, with no reflection at its front, absorbs 43.9 by direct transitions. With only the radiative loss of a perfect absorber with that gap, a film's efficiency would be 22.6%.", "Without the coupling, by the same functional and shift, absorption would reach 1 per μm at 1.47 eV, which is 0.21 eV above its band gap of 1.26 eV; at 589 nm the absorption would be 12 per μm and the index 3.98; a film's efficiency would be 26.1%."]}, "run_times": {"this_property": ["r²SCAN single point (5 atoms, 108 k-points): 5 s on 4 vCPUs (AMD EPYC).", "HSE06 single point with band energies (5 atoms, 256 k-points, bands at 3 k-points): 14 s on 16 vCPUs (AMD EPYC).", "r²SCAN+SOC single point with band energies (5 atoms, 108 k-points, with a search for the band edges over many further k-points): 4 s on 16 vCPUs (AMD EPYC).", "r²SCAN+SOC single point with independent-particle optics (5 atoms, 500 k-points, 62,500-point k-mesh for the optics, 36 empty bands): 8.1 min on 16 vCPUs (AMD EPYC).", "r²SCAN single point with independent-particle optics (5 atoms, 500 k-points, 62,500-point k-mesh for the optics, 18 empty bands): 45 s on 16 vCPUs (AMD EPYC).", "r²SCAN single point with independent-particle optics (5 atoms, 256 k-points, 18 empty bands): 13 s on 4 vCPUs (AMD EPYC).", "Together these used 2.5 vCPU-hours."]}}